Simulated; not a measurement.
{"formula": "BiAlO3", "space_group": "C2/c", "property": "orbital make-up of the electronic states", "method": {"name": "r²SCAN, with Löwdin's projections of the states", "program": "our DFT code", "known_error": "In our tests on 61 crystals, our DFT code and VASP agreed within 0.05 eV on a centre and 1 point on a share nine times in ten, but another choice of orbitals often changes a share by 10 to 60% of itself, and typically moves a centre by 0.1 eV, or by 0.3 for an early metal's d and 0.7 for a metal's p."}, "notes": ["Our DFT code projects the states on free atoms' orbitals, made orthogonal by Löwdin's method, and our own script averages over energy, so counts and shares are approximate.", "A shell's centre is the mean energy of the middle 80% of its filled states, over all its element's atoms, and its marks are the means around their 10% and 90% points. Its count includes its share of the bonds, so a formally empty shell has one too.", "What a shell has below the lowest energy that is counted, as in the 2s bands of N, O and F, is left out, so its count can be short.", "Energies are from the valence-band top, and states are counted down to −12 eV, or −17 for Bi 6s. A shell may have gaps between its marks, so its centre is a mean and needn't be a level. Weight in a distant band can pull a mark far out, and the centre too.", "The shares of the highest filled and the lowest empty state are means over any states that are degenerate with them. Those within 0.3 eV can differ, since a flatter band nearby can outweigh that state.", "The rest of the states lies in shells that aren't named, such as most elements' outer s, or in no orbital, as between the atoms.", "These states are calculated without spin–orbit coupling, which would split Bi 6p.", "The remaining notes are on the crystal's structure and ground state.", "With spin–orbit coupling a gap in r²SCAN is usually too narrow, so it needn't be nearer the real one than the gap without."], "caution": "The crystal's structure or ground state is in some doubt; see the notes after the results.", "values": {"filled_shells": {"Bi 6s": {"electrons_per_atom": 1.8, "centre_eV": -8.14, "lower_mark_eV": -9.9, "upper_mark_eV": -0.8}, "Bi 6p": {"electrons_per_atom": 1.3, "centre_eV": -3.73, "lower_mark_eV": -5.5, "upper_mark_eV": -1.5}, "Al 3p": {"electrons_per_atom": 0.7, "centre_eV": -4.58, "lower_mark_eV": -7.9, "upper_mark_eV": -2.3}, "O 2p": {"electrons_per_atom": 5.1, "centre_eV": -2.73, "lower_mark_eV": -5.8, "upper_mark_eV": -0.8}}, "shares_within_0.3_eV_of_the_valence_band_top_percent": {"O 2p": 83, "Bi 6s": 12, "Bi 6p": 3, "Al 3p": 1, "the rest": 2}, "shares_within_0.3_eV_of_the_conduction_band_bottom_percent": {"Bi 6p": 74, "O 2p": 11, "Al 3p": 1, "the rest": 14}, "shares_of_the_highest_filled_state_percent": {"O 2p": 81, "Bi 6s": 16, "Bi 6p": 2, "Al 3p": 1, "the rest": 1}, "shares_of_the_lowest_empty_state_percent": {"Bi 6p": 76, "O 2p": 9, "Al 3p": 1, "the rest": 15}}, "structure": {"cell": {"a": 9.248, "b": 5.395, "c": 9.315, "beta": 108.83}, "sites": [["Bi", "8f", 0.132, 0.2108, 0.6316], ["Al", "4c", 0.25, 0.25, 0], ["Al", "4e", 0, 0.2484, 0.25], ["O", "8f", 0.096, 0.2114, 0.0964], ["O", "8f", 0.1396, 0.0214, 0.8518], ["O", "8f", 0.1453, 0.478, 0.3658]], "relaxed_in": "r²SCAN", "starting_structure": "a calculated one from the Alexandria database"}, "ground_state": {"method": "r²SCAN", "program": "our DFT code", "energy_above_hull_meV_per_atom": 67, "magnetic_order": "none"}, "notes_on_the_results": {"notes": ["The remaining notes are on the crystal's structure and ground state.", "Another structure of this formula, one built by analogy with a form of BiGaO₃, in space group Pcca, lies 21 meV per atom below the crystal.", "Another structure of this formula, a measured one (COD 4002369) in space group R3c, lies 14 meV per atom below the crystal.", "Without spin–orbit coupling, a wide gap in r²SCAN of an oxide of Bi is typically within about 10% of the measured edge of absorption."]}, "run_times": {"this_property": ["Our DFT code, r²SCAN single point with density of states (20 atoms, 108 k-points, 1,008-point k-mesh for the density of states): 34 s on 16 vCPUs (AMD EPYC)."]}}